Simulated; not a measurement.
{"formula": "Sr2LaIn", "space_group": "P4mm", "property": "relaxed structure and formation energy", "method": {"name": "r²SCAN", "program": "dft", "known_error": "On alloys and other crystals with few anions or none in our tests, it missed measured formation enthalpies by 0.05 eV per atom and volumes by 1.5% on average. Its competing phases and elements may have used any of our builds. Put on one zero, their energies agreed within 0.13 meV per atom in nine of ten, but about one magnetic run in fifty ended in another state."}, "notes": ["A learned potential took the relaxation's first steps, and DFT finished it. No distortion of lower symmetry was looked for, except any that an order of spins or orbitals brings, so the crystal may be unstable against one.", "The hull is built from a list of measured and predicted phases of these elements, in the same method. Most of those were relaxed by a learned potential and then loosely by DFT, which in a few left the potential's cell as it was.", "The states at the Fermi level are averaged over about 0.1 eV.", "A label such as Sr1 counts that element's sites, in the structure's order.", "The formation energy is relative to fcc Sr (ferromagnetic in r²SCAN, unlike the real metal; the moments lower that metal by about 8 meV per Sr atom), double hcp La and tetragonal In.", "Our list of phases has no other structure of this formula, so none was compared.", "r²SCAN can give a metal moments that are too large, or that the real one lacks, and can choose the wrong order."], "values": {"formation_energy_eV_per_atom": -0.267, "energy_above_hull_meV_per_atom": 109, "cohesive_energy_eV_per_atom": 2.75, "band_gap_eV": 0.0, "states_at_fermi_level_per_eV_per_atom": 0.89, "unenhanced_sommerfeld_coefficient_mJ_per_K2_per_mol_of_atoms": 2.09, "density_g_per_cm3": 4.25, "volume_Å3_per_atom": 41.91, "magnetic_order": "ferromagnetic", "kind_of_order_is_decided_in_this_method": true, "net_moment_μB_per_formula_unit": 1.08, "dimensions_of_bonding": 3, "is_polar": true, "nearest_neighbours_Å": {"La–In": 3.4, "Sr–In": 3.53, "Sr–La": 3.86}, "neighbours": {"Sr1": "4 In at 3.53 Å, 1 La at 3.86 Å and 8 Sr (4 at 4.07 and 4 at 4.47 Å)", "Sr2": "4 La at 4.05 Å and 8 Sr (4 at 4.07 and 4 at 4.47 Å)", "La": "4 In at 3.40 Å, 5 Sr (1 at 3.86 and 4 at 4.05 Å) and 4 La at 4.07 Å", "In": "4 La at 3.40 Å and 4 Sr at 3.53 Å"}, "lowest_mixture_of_other_formulas": [{"formula": "SrLaIn", "space_group": "Pnma", "share_of_atoms": 0.75, "formation_energy_eV_per_atom": -0.5, "structure_is_from": "OQMD"}, {"formula": "Sr", "share_of_atoms": 0.25}], "energy_above_that_mixture_meV_per_atom": 109}, "structure": {"cell": {"a": 4.069, "c": 10.128}, "sites": [["Sr", "1a", 0, 0, 0], ["Sr", "1b", 0.5, 0.5, 0.3373], ["La", "1a", 0, 0, 0.6186], ["In", "1b", 0.5, 0.5, 0.7979]], "relaxed_in": "r²SCAN", "before_relaxation": {"source": "a calculated one from the Alexandria database", "space_group": "P4mm", "cell": {"a": 4.016, "c": 10.243}, "sites": [["Sr", "1a", 0, 0, 0], ["Sr", "1b", 0.5, 0.5, 0.3251], ["La", "1a", 0, 0, 0.6161], ["In", "1b", 0.5, 0.5, 0.7929]]}}, "run_times": {"relaxation_and_ground_state": ["The learned potential PET-MAD, first guess at the structure, which DFT may not use (4 atoms): 11 s on 4 vCPUs (AMD EPYC).", "r²SCAN single point, 13 runs: from 11 s (4 atoms, 196 k-points, light settings) to 72 s (8 atoms, 108 k-points, spin-polarised, light settings) on 4 vCPUs (Intel Xeon), summing to 9.0 min.", "r²SCAN single point (16 atoms, 72 k-points, spin-polarised, light settings): 1.7 min on 16 vCPUs (Intel Xeon).", "r²SCAN relaxation (4 atoms, 256 k-points, spin-polarised, 6 steps): 1.8 min on 4 vCPUs (Intel Xeon).", "r²SCAN relaxation, 7 runs (spin-polarised): from 17 s (8 atoms, 128 k-points, 6 steps) to 3.6 min (16 atoms, 324 k-points, 3 steps) on 16 vCPUs, summing to 9.8 min.", "r²SCAN single point with band energies (4 atoms, 1,296 k-points, bands at 148 k-points, spin-polarised): 20 s on 16 vCPUs (AMD EPYC).", "Together these used 3.9 vCPU-hours."]}}